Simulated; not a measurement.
{"formula": "C13H12FNO4", "space_group": "P-1", "property": "orbital make-up of the electronic states", "method": {"name": "r²SCAN+rVV10, with Löwdin's projections of the states", "program": "our DFT code", "known_error": "In our tests on 61 crystals, our DFT code and VASP agreed within 0.05 eV on a centre and 1 point on a share nine times in ten, but another choice of orbitals often changes a share by 10 to 60% of itself, and typically moves a centre by 0.1 eV, or by 0.3 for an early metal's d and 0.7 for a metal's p."}, "notes": ["Our DFT code projects the states on free atoms' orbitals, made orthogonal by Löwdin's method, and our own script averages over energy, so counts and shares are approximate.", "A shell's centre is the mean energy of the middle 80% of its filled states, over all its element's atoms, and its marks are the means around their 10% and 90% points. Its count includes its share of the bonds, so a formally empty shell has one too.", "Energies are from the valence-band top, and states are counted down to −12 eV. A shell may have gaps between its marks, so its centre is a mean and needn't be a level. Weight in a distant band can pull a mark far out, and the centre too.", "The shares of the highest filled and the lowest empty state are means over any states that are degenerate with them. Those within 0.3 eV can differ, since a flatter band nearby can outweigh that state.", "The rest of the states lies in shells that aren't named, such as most elements' outer s, or in no orbital, as between the atoms.", "The remaining notes are on the crystal's structure and ground state.", "In a crystal of molecules, the gap in r²SCAN+rVV10 was typically 35 to 45% narrower than by G₀W₀ in our tests."], "caution": "Some of these results are doubtful; see the notes after them.", "values": {"filled_shells": {"C 2p": {"electrons_per_atom": 2.6, "centre_eV": -5.24, "lower_mark_eV": -9.6, "upper_mark_eV": -1.3}, "H 1s": {"electrons_per_atom": 0.6, "centre_eV": -5.51, "lower_mark_eV": -9.5, "upper_mark_eV": -3.6}, "O 2p": {"electrons_per_atom": 4.5, "centre_eV": -4.12, "lower_mark_eV": -9.1, "upper_mark_eV": -1.4}, "N 2p": {"electrons_per_atom": 3.3, "centre_eV": -6.29, "lower_mark_eV": -10.3, "upper_mark_eV": -1.3}, "F 2p": {"electrons_per_atom": 5.3, "centre_eV": -5.93, "lower_mark_eV": -9.4, "upper_mark_eV": -3.1}}, "shares_within_0.3_eV_of_the_valence_band_top_percent": {"C 2p": 68, "N 2p": 17, "O 2p": 13, "F 2p": 1, "the rest": 1}, "shares_within_0.3_eV_of_the_conduction_band_bottom_percent": {"C 2p": 76, "O 2p": 11, "N 2p": 8, "the rest": 4}, "shares_of_the_highest_filled_state_percent": {"C 2p": 69, "N 2p": 17, "O 2p": 12, "F 2p": 1, "the rest": 1}, "shares_of_the_lowest_empty_state_percent": {"C 2p": 76, "O 2p": 11, "N 2p": 8, "the rest": 4}}, "structure": {"cell": {"a": 6.223, "b": 9.251, "c": 10.634, "alpha": 87.98, "beta": 79.11, "gamma": 72.24}, "sites": [["C", "2i", 0.0273, 0.1377, 0.1766], ["C", "2i", 0.0267, 0.6133, 0.3209], ["C", "2i", 0.0821, 0.3154, 0.5605], ["C", "2i", 0.0714, 0.9866, 0.7691], ["C", "2i", 0.0935, 0.3693, 0.7797], ["C", "2i", 0.2608, 0.6566, 0.7035], ["C", "2i", 0.2848, 0.0858, 0.1402], ["C", "2i", 0.2771, 0.7176, 0.9289], ["C", "2i", 0.3104, 0.2306, 0.546], ["C", "2i", 0.3235, 0.2837, 0.7603], ["C", "2i", 0.3847, 0.4433, 0.2077], ["C", "2i", 0.3882, 0.6454, 0.805], ["C", "2i", 0.4363, 0.2136, 0.6423], ["H", "2i", -0.0097, 0.3269, 0.482], ["H", "2i", 0.0113, 0.4207, 0.8732], ["H", "2i", 0.0082, 0.0268, 0.6813], ["H", "2i", 0.0176, 0.0809, 0.8381], ["H", "2i", 0.2584, 0.9455, 0.7459], ["H", "2i", 0.3054, 0.4476, 0.125], ["H", "2i", 0.3384, -0.0159, 0.0792], ["H", "2i", 0.3445, 0.1744, 0.0888], ["H", "2i", 0.335, 0.5216, 0.3876], ["H", "2i", 0.359, 0.0591, 0.2262], ["H", "2i", 0.417, 0.2727, 0.8381], ["H", "2i", 0.3838, 0.8521, 0.3753], ["O", "2i", 0.0348, 0.7401, 0.7305], ["O", "2i", 0.0562, 0.8069, 0.939], ["O", "2i", 0.3371, 0.5925, 0.5991], ["O", "2i", 0.3621, 0.7009, 0.0249], ["N", "2i", 0.2579, 0.5245, 0.3101], ["F", "2i", 0.4147, 0.1612, 0.4311]], "relaxed_in": "r²SCAN+rVV10", "starting_structure": "a measured one from the Crystallography Open Database"}, "ground_state": {"method": "r²SCAN+rVV10", "program": "our DFT code", "energy_above_hull_meV_per_atom": 234, "magnetic_order": "none"}, "notes_on_the_results": {"notes": ["What a shell has below the lowest energy that is counted, as in the 2s bands of N, O and F, is left out, so its count can be short. That limit may run through a band here, so the marks and centres of N 2p may depend on it."]}, "run_times": {"this_property": ["Our DFT code, r²SCAN+rVV10 single point with density of states (62 atoms, 45 k-points, 420-point k-mesh for the density of states): 3.4 min on 16 vCPUs (Intel Xeon)."]}}